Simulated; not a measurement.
{"material": "amorphous SiO₂/largely crystalline HfO₂ with an oxide layer of 75% Sn and 25% Ca", "family": "dipole layers between amorphous silica and largely crystalline hafnia", "design": {"dopant": "Ca", "codopant": "Sn", "share": 75}, "added_cations_1e14_per_cm2": {"Ca": 1.81, "Sn": 5.44}, "method": "Learned potentials made this structure. NEP89 quenched the two films, and PET-MAD relaxed them, and then, with every mass set to 25 u, melted the middle of the stack at 5000 K, held it at 3200 K for 4.5 ps, cooled it to 1400 K in 9 ps and then to 100 K, and relaxed it. r²SCAN at 500 eV (PAW, Γ point, dipole correction) then relaxed it for up to 12 steps, towards 0.12 eV/Å. Atoms tagged 0 stayed where the potentials put them, and those tagged 2 moved as one body. The undoped stacks' and crystalline oxides' values were calculated beforehand in the DFT code, with the same PAW files. A threshold shift is the vacuum step of a blank, which is the same stack with a layer of HfO₂, less this stack's.", "check_against_measurements": "This method missed its check: for six elements, differences between mean shifts were 0.32 V off, where 0.25 was allowed and predicting no change gives 0.44. That supports a large change's direction, and not its size. The other quantities are unchecked. No measured shift was compared for Ca. No measured shift was compared for Sn.", "limits": "There is no silicon channel, gate metal or fixed charge, and the layer was put at the interface by hand. The potentials have no explicit long-range electrostatics. PET-MAD's energies favour large dipoles more than r²SCAN's do, so it probably exaggerates differences between layers. The slab's free faces can set its gap. The melt's height is fixed by an assumed volume for each oxide, which the added thickness mostly repeats.", "note": "This is one small glass. Its step scatters from glass to glass by 0.6 to 1.2 V, depending on the layer, so only the mean of many is a prediction. A state's shares are as the DFT code divides it among the atoms, and another division would give other shares.", "zero_of_the_shifts": "The blank only adds HfO₂ to HfO₂, which should shift nothing, yet its vacuum step lies 0.26 ± 0.05 V from that of the stack with no layer, for an unknown cause. So the zero of these shifts is unsure by about that much, and those from the blank were mostly more negative than the measured ones. This layer's mean shift is negative from the blank and positive from the stack with no layer, so the calculation doesn't show which way it moves a threshold.", "threshold_shift_of_all_cells_V": {"mean": -0.205, "standard_error": 0.081, "cells": 120, "mean_from_the_stack_with_no_layer": 0.043}, "r2SCAN": {"vacuum_step_hafnia_less_silica_eV": -1.598, "slab_gap_eV": 3.014, "highest_filled_state_shares": {"Si": 0.04, "O": 0.94, "Hf": 0.0, "Sn": 0.0, "Ca": 0.02}, "lowest_empty_state_shares": {"Si": 0.02, "O": 0.58, "Hf": 0.08, "Sn": 0.31, "Ca": 0.01}, "threshold_shift_V": -0.319, "largest_force_left_eV_per_angstrom": 0.095, "dopants": {"Ca": {"effective_coordination_number": 4.42, "oxygen_bond_angstrom": 2.359, "share_of_its_oxygens_on_Si": 0.67, "share_of_its_oxygens_on_Hf": 0.33}, "Sn": {"effective_coordination_number": 4.61, "oxygen_bond_angstrom": 2.001, "share_of_its_oxygens_on_Si": 0.42, "share_of_its_oxygens_on_Hf": 0.46}}, "Si_O_Si_bridges": 41, "oxygens_on_one_Si": 14, "O_O_bonds": 0}, "structure_from_the_learned_potentials": {"cell_angstrom": [10.5, 10.5, 29.0], "elements": "Si Si O O Si O Si O O O O O Si O O O Si O O O O Si O O Si O O O O O Si O O O O O O Si O O Si O O O Si O O O O O O Si O Si O O O Si O Si Si O Si Si Si Si Si O Si O Si O O O O Hf O Hf O O Hf O O Hf Hf Hf O Hf Hf O Hf O O O O O O O O Hf Hf O O O Hf Hf O Hf O O O O O Hf O O Hf Hf O O O Hf O O O O O Hf O O O Hf Hf O O O O Hf Hf Hf O O O O O Sn O Sn Ca O Ca O O O O O O O O O O Sn Sn Sn Sn O", "tags": "1110110010101001010011110011100110001110111001110010000001111010000001102221222211111211211112222121222122122211211222111121112111222122112121211111111111111111111111", "positions_angstrom": [[9.065, 8.051, 14.875], [10.081, 4.527, 11.457], [9.764, 7.528, 9.914], [8.092, 8.083, 7.718], [0.229, 2.874, 9.045], [8.408, 2.13, 14.339], [3.524, 4.917, 7.743], [3.116, 3.634, 6.799], [1.396, 9.36, 9.667], [4.098, 6.416, 5.252], [4.039, 3.236, 11.296], [0.769, 2.7, 5.822], [10.495, 8.884, 10.444], [2.774, 8.664, 6.221], [2.64, 6.227, 7.384], [7.807, 1.566, 9.548], [5.498, 5.743, 5.884], [0.346, 4.168, 10.034], [1.29, 6.825, 5.296], [4.812, 10.078, 5.816], [3.823, 8.511, 10.404], [4.416, 4.639, 10.574], [8.485, 4.563, 11.089], [3.206, 0.603, 10.668], [6.309, 0.128, 6.01], [5.06, 5.32, 7.39], [5.929, 7.774, 16.18], [4.123, 6.0, 11.443], [3.425, 4.66, 9.303], [6.863, 2.955, 7.453], [2.055, 2.389, 6.778], [5.289, 1.792, 9.493], [2.765, 8.051, 12.727], [10.346, 6.828, 7.637], [1.585, 2.335, 8.337], [8.13, 5.674, 8.731], [0.42, 8.82, 11.997], [8.981, 0.955, 10.454], [5.125, 1.149, 12.332], [6.619, 6.899, 5.828], [9.59, 1.982, 13.216], [10.35, 1.698, 10.055], [8.148, 9.268, 15.493], [3.594, 10.123, 8.251], [2.75, 7.057, 5.99], [7.098, 6.752, 10.94], [5.991, 4.572, 10.119], [9.275, 9.912, 10.148], [6.418, 1.572, 5.25], [9.166, 7.465, 5.396], [8.825, 1.15, 12.047], [3.431, 10.082, 6.644], [10.021, 4.987, 5.885], [7.791, 7.989, 6.11], [2.642, 0.963, 6.28], [6.151, 4.342, 5.276], [6.517, 0.387, 7.595], [4.015, 7.618, 11.776], [8.504, 7.804, 13.372], [2.99, 9.75, 9.714], [4.527, 1.676, 10.965], [9.66, 3.036, 7.806], [7.41, 5.365, 10.181], [9.029, 7.041, 8.557], [10.364, 6.546, 6.026], [6.956, 3.012, 5.82], [6.589, 1.735, 8.48], [8.534, 3.008, 5.423], [9.867, 3.431, 6.231], [0.202, 5.877, 12.049], [6.72, 9.178, 16.261], [7.341, 9.453, 5.557], [5.991, 7.372, 23.743], [8.383, 9.121, 21.736], [3.183, 0.371, 23.691], [5.394, 3.974, 17.855], [5.662, 2.122, 21.932], [9.8, 0.368, 22.222], [5.99, 0.372, 23.744], [3.134, 9.122, 21.734], [0.325, 7.466, 18.509], [9.603, 9.09, 18.168], [9.542, 7.465, 20.137], [3.002, 2.055, 19.483], [0.154, 4.074, 18.125], [7.134, 9.121, 23.321], [1.588, 9.069, 18.088], [8.268, 2.092, 19.653], [4.549, 7.372, 22.217], [6.825, 5.667, 17.714], [2.954, 9.133, 19.623], [1.589, 5.852, 17.691], [1.752, 7.291, 19.898], [5.662, 5.621, 21.931], [3.133, 2.122, 21.734], [0.741, 0.368, 23.747], [3.133, 5.625, 21.735], [0.166, 8.296, 14.712], [8.431, 3.872, 23.696], [8.073, 5.524, 19.614], [1.886, 5.618, 23.322], [5.99, 3.872, 23.745], [0.411, 9.12, 21.934], [1.791, 3.82, 19.354], [7.136, 5.621, 23.322], [1.886, 2.119, 23.322], [6.668, 3.37, 16.261], [7.135, 2.12, 23.322], [0.741, 3.869, 23.75], [3.182, 3.871, 23.69], [4.43, 9.147, 18.207], [4.28, 7.354, 20.052], [8.383, 2.122, 21.737], [5.562, 7.397, 18.258], [1.211, 3.58, 16.276], [3.183, 7.372, 23.693], [9.798, 7.369, 22.222], [4.55, 3.872, 22.218], [1.77, 0.406, 19.927], [9.472, 3.956, 20.094], [10.231, 0.857, 16.376], [2.958, 5.599, 19.612], [0.411, 5.619, 21.935], [7.531, 1.364, 17.835], [8.888, 6.742, 15.813], [7.006, 7.32, 19.711], [0.41, 2.12, 21.937], [5.662, 0.344, 18.377], [4.255, 3.92, 19.973], [4.137, 4.036, 16.156], [0.742, 7.369, 23.746], [1.887, 9.118, 23.321], [9.799, 3.869, 22.223], [5.909, 0.075, 16.137], [8.432, 7.372, 23.696], [8.432, 0.37, 23.694], [6.969, 0.341, 19.942], [8.205, 9.122, 19.65], [4.55, 0.373, 22.219], [0.376, 0.276, 18.404], [5.661, 9.122, 21.931], [9.534, 0.31, 20.075], [8.383, 5.623, 21.737], [7.011, 3.732, 19.349], [1.994, 5.944, 14.399], [0.998, 7.231, 13.217], [6.97, 9.14, 17.936], [7.665, 5.185, 15.885], [2.171, 10.498, 12.848], [6.804, 5.359, 14.096], [5.192, 1.702, 14.528], [9.92, 2.21, 18.428], [9.168, 3.958, 16.533], [0.451, 1.295, 13.803], [4.656, 2.092, 18.138], [4.281, 0.388, 20.038], [5.307, 8.027, 12.666], [10.134, 3.396, 12.614], [4.27, 5.77, 18.053], [9.581, 5.781, 18.302], [3.018, 1.085, 14.676], [8.52, 2.072, 16.296], [1.465, 1.658, 15.676], [6.872, 6.891, 12.876], [2.522, 5.099, 16.024], [2.018, 1.428, 17.686]]}, "structure_after_r2SCAN": {"cell_angstrom": [10.5, 10.5, 29.0], "elements": "Si Si O O Si O Si O O O O O Si O O O Si O O O O Si O O Si O O O O O Si O O O O O O Si O O Si O O O Si O O O O O O Si O Si O O O Si O Si Si O Si Si Si Si Si O Si O Si O O O O Hf O Hf O O Hf O O Hf Hf Hf O Hf Hf O Hf O O O O O O O O Hf Hf O O O Hf Hf O Hf O O O O O Hf O O Hf Hf O O O Hf O O O O O Hf O O O Hf Hf O O O O Hf Hf Hf O O O O O Sn O Sn Ca O Ca O O O O O O O O O O Sn Sn Sn Sn O", "tags": "1110110010101001010011110011100110001110111001110010000001111010000001102221222211111211211112222121222122122211211222111121112111222122112121211111111111111111111111", "positions_angstrom": [[8.913, 7.95, 14.713], [10.028, 4.534, 11.413], [9.766, 7.477, 9.928], [8.092, 8.083, 7.718], [0.223, 2.865, 9.034], [8.311, 2.054, 14.131], [3.524, 4.917, 7.743], [3.116, 3.634, 6.799], [1.42, 9.317, 9.695], [4.098, 6.416, 5.252], [4.009, 3.209, 11.28], [0.769, 2.7, 5.822], [10.484, 8.855, 10.406], [2.774, 8.664, 6.221], [2.64, 6.227, 7.384], [7.822, 1.576, 9.507], [5.498, 5.743, 5.884], [0.283, 4.175, 9.993], [1.29, 6.825, 5.296], [4.812, 10.078, 5.816], [3.857, 8.478, 10.337], [4.394, 4.611, 10.564], [8.428, 4.674, 11.111], [3.215, 0.58, 10.638], [6.309, 0.128, 6.01], [5.06, 5.32, 7.39], [5.695, 7.66, 15.83], [4.11, 5.973, 11.438], [3.401, 4.653, 9.299], [6.863, 2.955, 7.453], [2.055, 2.389, 6.778], [5.28, 1.801, 9.463], [2.675, 8.056, 12.585], [10.346, 6.828, 7.637], [1.585, 2.335, 8.337], [8.13, 5.674, 8.731], [0.313, 8.834, 11.983], [8.994, 0.893, 10.342], [5.168, 1.132, 12.266], [6.619, 6.899, 5.828], [9.514, 1.907, 13.049], [10.367, 1.672, 10.035], [7.926, 9.172, 15.2], [3.594, 10.123, 8.251], [2.75, 7.057, 5.99], [6.959, 6.803, 10.803], [5.966, 4.538, 10.103], [9.305, 9.874, 9.958], [6.418, 1.572, 5.25], [9.166, 7.465, 5.396], [8.787, 1.005, 11.925], [3.431, 10.082, 6.644], [10.021, 4.987, 5.885], [7.791, 7.989, 6.11], [2.642, 0.963, 6.28], [6.151, 4.342, 5.276], [6.517, 0.387, 7.595], [3.971, 7.598, 11.722], [8.478, 7.635, 13.184], [3.007, 9.723, 9.698], [4.528, 1.662, 10.932], [9.66, 3.036, 7.806], [7.352, 5.389, 10.136], [9.029, 7.041, 8.557], [10.364, 6.546, 6.026], [6.956, 3.012, 5.82], [6.589, 1.735, 8.48], [8.534, 3.008, 5.423], [9.867, 3.431, 6.231], [0.24, 5.811, 12.053], [6.48, 9.066, 15.927], [7.341, 9.453, 5.557], [5.764, 7.236, 23.404], [8.156, 8.985, 21.397], [2.957, 0.235, 23.352], [5.19, 3.819, 17.536], [5.435, 1.986, 21.593], [9.573, 0.232, 21.882], [5.764, 0.236, 23.404], [2.907, 8.987, 21.395], [0.097, 7.334, 18.179], [9.373, 8.956, 17.831], [9.317, 7.338, 19.801], [2.789, 1.912, 19.17], [-0.04, 3.96, 17.828], [6.908, 8.985, 22.982], [1.37, 8.936, 17.762], [8.049, 1.946, 19.328], [4.322, 7.236, 21.877], [6.582, 5.53, 17.407], [2.721, 8.998, 19.291], [1.36, 5.708, 17.444], [1.524, 7.177, 19.585], [5.435, 5.485, 21.592], [2.906, 1.987, 21.395], [0.515, 0.232, 23.408], [2.906, 5.489, 21.395], [0.018, 8.195, 14.682], [8.205, 3.736, 23.356], [7.848, 5.389, 19.297], [1.66, 5.483, 22.982], [5.764, 3.737, 23.406], [0.185, 8.984, 21.594], [1.585, 3.67, 19.072], [6.909, 5.485, 22.982], [1.66, 1.983, 22.982], [6.521, 3.221, 16.003], [6.909, 1.984, 22.983], [0.514, 3.734, 23.41], [2.955, 3.735, 23.35], [4.204, 9.001, 17.892], [4.069, 7.164, 19.683], [8.156, 1.987, 21.398], [5.342, 7.261, 17.897], [1.102, 3.504, 16.011], [2.956, 7.236, 23.353], [9.572, 7.233, 21.882], [4.323, 3.736, 21.878], [1.544, 0.259, 19.618], [9.256, 3.807, 19.768], [10.115, 0.712, 16.086], [2.724, 5.481, 19.282], [0.184, 5.483, 21.596], [7.354, 1.166, 17.525], [8.652, 6.664, 15.664], [6.779, 7.187, 19.368], [0.184, 1.984, 21.597], [5.438, 0.194, 18.056], [4.068, 3.841, 19.607], [3.99, 3.788, 15.808], [0.516, 7.233, 23.407], [1.661, 8.982, 22.981], [9.572, 3.733, 21.883], [5.667, -0.042, 15.858], [8.205, 7.236, 23.357], [8.205, 0.234, 23.355], [6.739, 0.189, 19.631], [7.976, 8.984, 19.311], [4.324, 0.237, 21.879], [0.161, 0.125, 18.083], [5.434, 8.986, 21.592], [9.314, 0.181, 19.736], [8.156, 5.488, 21.397], [6.812, 3.584, 19.011], [2.066, 6.08, 14.353], [0.938, 7.24, 13.17], [6.733, 8.984, 17.605], [7.511, 5.038, 15.623], [2.106, 10.446, 12.692], [6.648, 5.259, 13.861], [5.041, 1.764, 14.412], [9.688, 2.084, 18.075], [9.026, 3.84, 16.224], [0.391, 1.242, 13.603], [4.466, 1.952, 17.84], [4.056, 0.244, 19.71], [5.229, 8.036, 12.644], [10.04, 3.335, 12.492], [3.966, 5.635, 17.587], [9.362, 5.638, 18.013], [2.925, 0.981, 14.499], [8.406, 1.926, 16.061], [1.357, 1.583, 15.434], [6.764, 6.859, 12.739], [2.473, 5.002, 15.854], [1.839, 1.301, 17.419]]}, "run_times": ["melt and quench of 2 cells with the learned potential PET-MAD, 64 runs (166 atoms): 2,030 to 5,473 s each on 4 vCPUs (AMD EPYC, Intel Xeon).", "r²SCAN relaxation, 126 runs (166 atoms): 122 to 878 s each on 16 vCPUs (AMD EPYC, Intel Xeon).", "HSE06 single point, 4 runs (166 atoms): 543 to 712 s each on 16 vCPUs (AMD EPYC, Intel Xeon)."]}